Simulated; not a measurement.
{"formula": "C14H16BrNO4", "space_group": "P2_1", "property": "Bader charges", "method": {"name": "r²SCAN+rVV10, with Bader's analysis of the density", "program": "our DFT code", "known_error": "In our tests on over 100 crystals, our DFT code's and VASP's mean charges of an element differed by 0.01 e in the median, and by about 0.3 e at most, in perchlorates, where our DFT code's match a calculation with all the electrons."}, "notes": ["Sites are numbered by element in the order of the structure's list, and are given only where an element's atoms differ by 0.05 e or more.", "A Bader charge is not an oxidation state: in a salt it's usually smaller, and in an alloy it also counts how the atoms share the space.", "Our own script averages the atoms' charges, and gives any maximum of the density on a bond between two like atoms of a non-metal or metalloid to those atoms.", "The remaining notes are on the crystal's structure and ground state.", "In a crystal of molecules, the gap in r²SCAN+rVV10 was typically 35 to 45% narrower than by G₀W₀ in our tests."], "caution": "The crystal's structure or ground state is in some doubt; see the notes after the results.", "values": {"mean_charges_e": {"C": 0.35, "H": 0.08, "O": -1.2, "N": -1.37, "Br": -0.09}, "charges_of_unlike_sites_e": {"C1": 0.02, "C2": -0.01, "C3": -0.12, "C4": 0.39, "C5": 0.44, "C6": 0.02, "C7": 1.62, "C8": 0.54, "C9": -0.01, "C10": -0.01, "C11": 0.02, "C12": 0.0, "C13": 0.45, "C14": 1.58, "H1": 0.06, "H2": 0.12, "H3": 0.05, "H4": 0.13, "H5": 0.05, "H6": 0.03, "H7": 0.08, "H8": 0.05, "H9": 0.03, "H10": 0.02, "H11": 0.03, "H12": 0.09, "H13": 0.51, "H14": 0.04, "H15": 0.02, "H16": 0.01, "O1": -1.25, "O2": -1.14, "O3": -1.14, "O4": -1.24}, "mean_basin_volumes_Å3": {"C": 9.3, "H": 6.4, "O": 15.3, "N": 13.5, "Br": 35.5}}, "structure": {"cell": {"a": 8.734, "b": 6.145, "c": 13.705, "beta": 110.5}, "sites": [["C", "2a", 0.0666, 0.083, 0.2891], ["C", "2a", 0.1185, 0.9025, 0.2483], ["C", "2a", 0.1368, 0.1303, 0.3943], ["C", "2a", 0.2417, 0.7714, 0.3142], ["C", "2a", 0.1944, 0.9043, 0.9466], ["C", "2a", 0.2588, 1, 0.4608], ["C", "2a", 0.2261, 0.2164, 0.0574], ["C", "2a", 0.2483, 0.4951, 0.186], ["C", "2a", 0.3115, 0.8208, 0.4202], ["C", "2a", 0.3047, 0.2298, 0.755], ["C", "2a", 0.3082, 0.2997, 0.1633], ["C", "2a", 0.3316, 0.7681, 0.9362], ["C", "2a", 0.3587, 0.4177, 0.7044], ["C", "2a", 0.4403, 0.1907, 0.2452], ["H", "2a", 0.0284, 0.6867, 0.7614], ["H", "2a", 0.0613, 0.8671, 0.1661], ["H", "2a", 0.0903, 0.8038, 0.9447], ["H", "2a", 0.1527, 0.5772, 0.124], ["H", "2a", 0.1531, 1.0302, 0.887], ["H", "2a", 0.1953, 0.1552, 0.6996], ["H", "2a", 0.3097, 0.0324, 0.5436], ["H", "2a", 0.2639, 0.542, 0.6757], ["H", "2a", 0.2756, 0.2861, 0.8221], ["H", "2a", 0.2916, 0.6824, 0.8618], ["H", "2a", 0.3703, 0.6462, 0.9979], ["H", "2a", 0.4042, 0.7157, 0.4723], ["H", "2a", 0.3876, 0.4938, 0.3342], ["H", "2a", 0.3942, 0.3686, 0.6387], ["H", "2a", 0.4004, 0.1064, 0.7813], ["H", "2a", 0.4363, 0.8694, 0.9404], ["O", "2a", 0.1364, 0.327, -0.0143], ["O", "2a", 0.255, 1.0053, 0.048], ["O", "2a", 0.4989, 0.513, 0.7835], ["O", "2a", 0.5012, 0.7608, 0.6648], ["N", "2a", 0.2992, 0.5848, 0.2802], ["Br", "2a", 0.0597, 0.3739, 0.4488]], "relaxed_in": "r²SCAN+rVV10", "starting_structure": "a measured one from the Crystallography Open Database"}, "ground_state": {"method": "r²SCAN+rVV10", "program": "our DFT code", "energy_above_hull_meV_per_atom": 221, "magnetic_order": "none"}, "notes_on_the_results": {"notes": ["The remaining notes are on the crystal's structure and ground state.", "The crystal's relaxation moved far from the starting structure.", "Its volume ends 9% smaller than in the measured structure from which it began. The calculation leaves out thermal and zero-point expansion."]}, "run_times": {"this_property": ["Our DFT code, r²SCAN+rVV10 single point with Bader charges (72 atoms, 60 k-points): 65 s on 16 vCPUs (Intel Xeon)."]}}